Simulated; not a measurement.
{"formula": "CsC4O3N2H4I", "space_group": "P-1", "property": "Seebeck coefficient against doping and temperature", "of": {"carriers": "holes"}, "method": {"name": "Boltzmann equation at a constant relaxation time, on HSE06's bands with spin–orbit coupling, as our own script fitted them to its levels and r²SCAN's", "program": "The DFT code and BoltzTraP2 26.3.1", "known_error": "In our only tests with gaps over 1 eV in r²SCAN, on three oxides and TiCoSb, whose gaps reach 2.2 eV, it fell short of all 14 measured coefficients, typically by a third. Our checks add no k-points between the lines that a note describes, so a value can occasionally be off by several times what they show, above all where many bands cross near an edge, as in a supercell."}, "notes": ["Each mass is that of one parabolic band with as many holes and the same conductivity or Seebeck coefficient.", "While one sign of carrier conducts, the coefficient depends on how the relaxation time changes with energy, and not on its length. The second set of values has scattering in proportion to the density of states, which in doped crystals missed measurements by more, nearly always falling short, and sometimes had the wrong sign.", "The highest power factor is sought among the dopings of 10¹⁷ to 10²¹ per cm³ that give the coefficient the carriers' own sign, and leave the Fermi level within 0.5 eV of the gap.", "Doping only moves the Fermi level in the static crystal's bands, which is crude at 10²¹ per cm³. Phonon drag and polarons are left out, and whether the crystal can be so doped or so heated isn't calculated.", "The remaining notes are on the crystal's structure and ground state.", "The gap in r²SCAN is typically 20 to 30% too narrow, by our tests.", "With spin–orbit coupling a gap in r²SCAN is usually too narrow, so it needn't be nearer the real one than the gap without."], "caution": "Some of these results are doubtful; see the notes after them.", "values": {"net_doping_per_cm3": [1e+18, 1e+19, 1e+20, 1e+21], "seebeck_coefficient_microvolt_per_K": {"300 K": [690, 491, 291, 80], "600 K": [727, 529, 330, 126], "900 K": [755, 556, 357, 156]}, "seebeck_coefficient_with_scattering_by_density_of_states_microvolt_per_K": {"300 K": [695, 497, 297, 78], "600 K": [719, 521, 321, 111], "900 K": [742, 543, 344, 139]}, "seebeck_coefficient_by_axis_microvolt_per_K": {"best conducting": {"300 K": [689, 490, 290, 73], "600 K": [716, 517, 317, 108], "900 K": [738, 539, 340, 135]}, "second": {"300 K": [702, 504, 313, 199], "600 K": [837, 638, 441, 245], "900 K": [845, 647, 448, 242]}, "third": {"300 K": [null, null, null, null], "600 K": [null, null, null, null], "900 K": [null, null, null, null]}}, "conductivity_over_relaxation_time_1e18_per_ohm_m_s": {"300 K": [0.0066, 0.066, 0.65, 5.4], "600 K": [0.0046, 0.046, 0.45, 3.7], "900 K": [0.0033, 0.032, 0.32, 2.7]}, "conductivity_over_relaxation_time_by_axis_1e18_per_ohm_m_s": {"best conducting": {"300 K": [0.019, 0.19, 1.9, 15], "600 K": [0.012, 0.12, 1.2, 9.7], "900 K": [0.0082, 0.082, 0.81, 6.5]}, "second": {"300 K": [0.001, 0.01, 0.097, 0.87], "600 K": [0.0013, 0.013, 0.13, 1.5], "900 K": [0.0015, 0.015, 0.15, 1.6]}, "third": {"300 K": [null, null, null, null], "600 K": [null, null, null, null], "900 K": [null, null, null, null]}}, "fermi_level_below_the_valence_band_top_eV": {"300 K": [-0.16, -0.1, -0.04, 0.04], "600 K": [-0.36, -0.24, -0.12, 0.02], "900 K": [-0.58, -0.4, -0.22, -0.03]}, "conductivity_mass_in_electron_masses": {"300 K": [4.2, 4.2, 4.3, 5.2], "600 K": [6.1, 6.1, 6.2, 7.6], "900 K": [8.7, 8.7, 8.8, 10]}, "seebeck_mass_in_electron_masses": {"300 K": [4.6, 4.6, 4.4, 2.8], "600 K": [3.1, 3.0, 3.0, 2.4], "900 K": [2.5, 2.5, 2.5, 2.2]}, "highest_power_factor_over_relaxation_time_1e10_W_per_m_K2_s": {"300 K": 7.1, "600 K": 7.4, "900 K": 7.1}, "doping_at_that_power_factor_per_cm3": {"300 K": 3e+20, "600 K": 4e+20, "900 K": 6e+20}, "seebeck_coefficient_at_that_power_factor_microvolt_per_K": {"300 K": 192, "600 K": 198, "900 K": 197}, "gap_of_these_bands_eV": 3.61}, "structure": {"cell": {"a": 7.363, "b": 7.589, "c": 9.414, "alpha": 110.54, "beta": 101.26, "gamma": 95.92}, "sites": [["Cs", "2i", 0.1745, 0.4053, 0.289], ["C", "2i", 0.2413, 0.9198, 0.6582], ["C", "2i", 0.33, 1.0003, 0.8307], ["C", "2i", 0.359, 0.2279, 0.6487], ["C", "2i", 0.3866, 0.2132, 0.9063], ["O", "2i", 0.1521, 0.7568, 0.5882], ["O", "2i", 0.393, 0.3219, 0.5721], ["O", "2i", 0.4291, 0.2981, 0.0491], ["N", "2i", 0.2764, 0.037, 0.5801], ["N", "2i", 0.3973, 0.3097, 0.8097], ["H", "2i", 0.2411, 0.9489, 0.8935], ["H", "2i", 0.233, 0.9807, 0.4596], ["H", "2i", 0.4538, 0.454, 0.8598], ["H", "2i", 0.4603, 0.9427, 0.8461], ["I", "2i", 0.1328, 0.8417, 0.1605]], "relaxed_in": "r²SCAN", "starting_structure": "a measured one from the Crystallography Open Database"}, "ground_state": {"method": "r²SCAN", "program": "dft", "energy_above_hull_meV_per_atom": 79, "magnetic_order": "none"}, "notes_on_the_results": {"notes": ["The bands are r²SCAN's, corrected by a fit to HSE06's own levels at 37 k-points. Near the edges the fit misses a point that is left out of it by about 1 meV, on average.", "The bands have a gap of 3.61 eV, against a gap of 2.85 eV in r²SCAN with spin–orbit coupling.", "Within 0.3 eV of their top, the valence bands have maxima at Γ (one valley), at the zone-boundary point k = (0, 0.5, −0.5) (one valley, 0.15 eV lower) and at Γ (one valley, 0.19 eV lower). Here k is in the reciprocal axes of the conventional cell. Valleys with a barrier of under 15 meV between them count as one. Where two bands cross, the interpolation can make the crossing look like a valley.", "The sums count the calculated bands' states within 1.2 eV of the band edges, with BoltzTraP2's limit on the Fermi function's argument (fd._FD_XMAX) set to 60. For the second set, our script finds the mean squared velocity at each energy in bins of 0.005 meV, on up to eight randomly shifted k-meshes.", "BoltzTraP2 interpolated the bands from 402 k-points that symmetry leaves distinct, and misses further points near the edges by about 1 meV. The crystal's lattice planes lie up to 8.5 Å apart, so each k-point near a band edge was put on a line of 16 across the zone, at right angles to those planes. As a check, the sums were repeated with lines of half as many, and with a Fourier series that is smoother from one line to the next, each time with other random shifts. That changes the given tables of Seebeck coefficients and conductivities by 2% or less, with a coefficient's size taken as at least 86 μV/K and at most 500. The values along an axis are null wherever it conducts under 2% as well as the best, since the fit's errors of a few meV can exceed the bands' own dispersion along it.", "The values without an axis are for grains of all orientations side by side. In so low a symmetry the axes are the conductivity's principal ones, which are found anew at each doping and temperature. It can conduct under 5% as well along the third as it does at best, so the coefficient there is of little use."]}, "run_times": {"this_property": ["r²SCAN+SOC single point with band energies, 5 runs (30 atoms, 3×3×3 k-mesh): from 24 s (bands at 4 k-points) to 70 s (bands at 51 k-points) on 16 vCPUs, summing to 4.2 min.", "Gaussian-process model of a hybrid's correction to the bands, 3 runs: 1 to 2 s each on 4 vCPUs (Intel Xeon), summing to 4 s.", "HSE06+SOC single point with band energies, 3 runs (30 atoms, 12 k-points, light settings): from 73 s (bands at 9 k-points) to 91 s (bands at 12 k-points) on 32 vCPUs, summing to 4.0 min.", "r²SCAN+SOC single point with band energies, 3 runs (30 atoms, 3×3×3 k-mesh, bands at 82 k-points): 60 s to 2.3 min each on 16 vCPUs (Intel Xeon), summing to 4.7 min.", "BoltzTraP2, band interpolation and Boltzmann transport, 3 runs (30 atoms, 9 bands): from 20 s (202 irreducible k-points) to 26 s (402 irreducible k-points) on 4 vCPUs (AMD EPYC), summing to 71 s.", "BoltzTraP2, band interpolation and search for valleys (30 atoms, 9 bands, 162 irreducible k-points): 5 s on 4 vCPUs (AMD EPYC).", "Together these used 4.6 vCPU-hours."]}}